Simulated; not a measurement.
{"formula": "Rb2PbRhCl8", "space_group": "P-1", "property": "orbital make-up of the electronic states", "method": {"name": "r²SCAN+rVV10, with Löwdin's projections of the states", "program": "our DFT code", "known_error": "In our tests on 61 crystals, our DFT code and VASP agreed within 0.05 eV on a centre and 1 point on a share nine times in ten, but another choice of orbitals often changes a share by 10 to 60% of itself, and typically moves a centre by 0.1 eV, or by 0.3 for an early metal's d and 0.7 for a metal's p."}, "notes": ["Our DFT code projects the states on free atoms' orbitals, made orthogonal by Löwdin's method, and our own script averages over energy, so counts and shares are approximate.", "A shell's centre is the mean energy of the middle 80% of its filled states, over all its element's atoms, and its marks are the means around their 10% and 90% points. Its count includes its share of the bonds, so a formally empty shell has one too.", "Energies are from the valence-band top, and states are counted down to −12 eV, or −17 for Rb 4p, Pb 6s, Pb 6p and Cl 3p. A shell may have gaps between its marks, so its centre is a mean and needn't be a level. Weight in a distant band can pull a mark far out, and the centre too.", "The shares of the highest filled and the lowest empty state are means over any states that are degenerate with them. Those within 0.3 eV can differ, since a flatter band nearby can outweigh that state.", "The rest of the states lies in shells that aren't named, such as most elements' outer s, or in no orbital, as between the atoms. Most metals' empty p shells aren't projected on, so their neighbours' counts and shares take in part of that weight.", "These states are calculated without spin–orbit coupling, which would split Pb 6p and Rb 4p.", "The remaining notes are on the crystal's structure and ground state.", "Without spin–orbit coupling, the gap in r²SCAN+rVV10 of a compound of Pb, Bi or Po can be far wider than the real one, as it is in PbTe and Bi₂Te₃.", "r²SCAN+rVV10 can choose the wrong magnetic order, or give one to a crystal that really has none."], "structure": {"cell": {"a": 6.363, "b": 7.912, "c": 8.049, "alpha": 77.69, "beta": 72.54, "gamma": 73.39}, "sites": [["Rb", "2i", 0.3742, 0.3189, 0.3681], ["Pb", "1a", 0, 0, 0], ["Rh", "1c", 0, 0.5, 0], ["Cl", "2i", 0.1503, 0.5476, 0.6936], ["Cl", "2i", 0.1795, 0.0175, 0.658], ["Cl", "2i", 0.2495, 0.6447, 0.042], ["Cl", "2i", 0.2677, 0.2249, 0.0154]], "relaxed_in": "r²SCAN+rVV10", "starting_structure": "a calculated one from the Alexandria database"}, "values": {"filled_shells": {"Rb 4p": {"electrons_per_atom": 6.0, "centre_eV": -9.29, "lower_mark_eV": -9.3, "upper_mark_eV": -9.2}, "Pb 6s": {"electrons_per_atom": 1.8, "centre_eV": -6.87, "lower_mark_eV": -9.9, "upper_mark_eV": -0.9}, "Pb 6p": {"electrons_per_atom": 1.4, "centre_eV": null, "lower_mark_eV": null, "upper_mark_eV": -2.2}, "Rh 4d": {"electrons_per_atom": 7.5, "centre_eV": -2.5, "lower_mark_eV": -4.8, "upper_mark_eV": -0.4}, "Cl 3p": {"electrons_per_atom": 5.4, "centre_eV": -2.4, "lower_mark_eV": -4.5, "upper_mark_eV": -1.0}}, "shares_within_0.3_eV_of_the_valence_band_top_percent": {"Cl 3p": 62, "Rh 4d": 21, "Pb 6s": 15, "the rest": 2}, "shares_within_0.3_eV_of_the_conduction_band_bottom_percent": {"Cl 3p": 65, "Pb 6s": 20, "Rh 4d": 12, "the rest": 2}, "shares_of_the_highest_filled_state_percent": {"Cl 3p": 59, "Rh 4d": 23, "Pb 6s": 17, "the rest": 2}, "shares_of_the_lowest_empty_state_percent": {"Cl 3p": 73, "Pb 6s": 25, "the rest": 2}}, "ground_state": {"method": "r²SCAN+rVV10", "program": "our DFT code", "energy_above_hull_meV_per_atom": 92, "magnetic_order": "antiferromagnetic"}, "notes_on_the_results": {"notes": ["Part of Pb 6p lies far down, among the s bands, which pull its lower mark down to −15.1 eV, and can pull its centre too, which comes out at −5.75 eV, so neither is given as a value.", "The highest energy at which Rb 4p holds most of the states is −9.17 eV, and the next band begins 1.35 eV above that."]}, "run_times": {"this_property": ["Our DFT code, r²SCAN+rVV10 single point with density of states (24 atoms, 48 k-points, 320-point k-mesh for the density of states, spin-polarised): 5.0 min on 16 vCPUs (Intel Xeon)."]}}